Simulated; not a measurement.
{"formula": "EuNi6S8", "space_group": "R-3", "property": "orbital make-up of the electronic states", "method": {"name": "r²SCAN, with Löwdin's projections of the states", "program": "our DFT code", "known_error": "In our tests on 61 crystals, our DFT code and VASP agreed within 0.05 eV on a centre and 1 point on a share nine times in ten, but another choice of orbitals often changes a share by 10 to 60% of itself, and typically moves a centre by 0.1 eV, or by 0.3 for an early metal's d and 0.7 for a metal's p."}, "notes": ["Our DFT code projects the states on free atoms' orbitals, made orthogonal by Löwdin's method, and our own script averages over energy, so counts and shares are approximate.", "A shell's centre is the mean energy of the middle 80% of its filled states, over all its element's atoms, and its marks are the means around their 10% and 90% points. Its count includes its share of the bonds, so a formally empty shell has one too.", "Energies are from the Fermi level, and states are counted down to −12 eV, or −17 for Eu 5d and S 3p. A shell may have gaps between its marks, so its centre is a mean and needn't be a level. Weight in a distant band can pull a mark far out, and the centre too.", "Densities of states are of both spins, and are converged to about 5%, except beside narrow peaks and in dips. Those at the Fermi level are averaged over about 0.1 eV, so beside a steep edge they take in its tail.", "The rest of the states lies in shells that aren't named, such as most elements' outer s, or in no orbital, as between the atoms. Most metals' empty p shells aren't projected on, so their neighbours' counts and shares take in part of that weight.", "The d shell of Eu is wide enough to take in part of the neighbours' states, so its weight in the filled states and at the Fermi level can be too high.", "These states are calculated without spin–orbit coupling, which would split Eu 4f.", "The remaining notes are on the crystal's structure and ground state.", "r²SCAN can make the volume of a compound of divalent Eu 5% too small.", "r²SCAN can choose the wrong magnetic order in a metal."], "caution": "The crystal's structure or ground state is in some doubt; see the notes after the results.", "structure": {"cell": {"a": 8.861, "c": 10.948}, "sites": [["Eu", "3a", 0, 0, 0], ["Ni", "18f", 0.0223, 0.1977, 0.3915], ["S", "6c", 0, 0, 0.2594], ["S", "18f", 0.0266, 0.4012, 0.2465]], "relaxed_in": "r²SCAN", "starting_structure": "a calculated one from the Materials Project"}, "values": {"filled_shells": {"Eu 5d": {"electrons_per_atom": 1.4, "centre_eV": null, "lower_mark_eV": null, "upper_mark_eV": -1.3}, "Eu 4f": {"electrons_per_atom": 6.8, "centre_eV": -0.37, "lower_mark_eV": -0.5, "upper_mark_eV": -0.2}, "Ni 3d": {"electrons_per_atom": 8.7, "centre_eV": -2.52, "lower_mark_eV": -4.9, "upper_mark_eV": -1.0}, "S 3p": {"electrons_per_atom": 4.6, "centre_eV": -4.44, "lower_mark_eV": -6.6, "upper_mark_eV": -1.4}}, "states_at_the_fermi_level_per_eV_per_atom": 0.4, "mean_states_per_eV_per_atom_in_ranges_from_the_fermi_level": {"−1.5 to 0 eV": 0.92, "−0.3 to 0 eV": 0.67, "0 to 0.3 eV": 0.4, "0 to 1.5 eV": 0.62}, "shares_at_the_fermi_level_percent": {"Ni 3d": 52, "S 3p": 29, "Eu 4f": 11, "Eu 5d": 2, "the rest": 6}, "states_at_the_fermi_level_per_eV_per_atom_of_its_element": {"Eu 5d": 0.13, "Eu 4f": 0.64, "Ni 3d": 0.52, "S 3p": 0.22}}, "ground_state": {"method": "r²SCAN", "program": "our DFT code", "energy_above_hull_meV_per_atom": 92, "magnetic_order": "ferromagnetic"}, "notes_on_the_results": {"notes": ["Part of Eu 5d lies far down, among the s bands, which pull its lower mark down to −14.4 eV, and can pull its centre too, which comes out at −6.15 eV, so neither is given as a value.", "Within 1.5 eV of the Fermi level the density of states, per eV and atom and averaged over about 0.1 eV, is highest (2.34) at −0.40 eV. It stays above half of that from −0.47 to −0.23 eV. Within 1.5 eV of the Fermi level it is lowest (0.028) at the upper end of that range.", "The remaining notes are on the crystal's structure and ground state.", "r²SCAN puts europium's filled 4f states too high, which often closes a gap, and then makes its magnetic order unreliable. In that functional the crystal's electrons nearly fill whole bands, so the real one may well be a semiconductor."]}, "run_times": {"this_property": ["Our DFT code, r²SCAN single point with density of states (15 atoms, 6×6×6 k-mesh, 11×11×11 k-mesh for the density of states, spin-polarised): 94 s on 16 vCPUs (AMD EPYC)."]}}